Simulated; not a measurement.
{"formula": "Ag2GaAlTe4", "space_group": "I-4", "property": "Bader charges", "method": {"name": "r²SCAN+rVV10, with Bader's analysis of the density", "program": "our DFT code", "known_error": "In our tests on over 100 crystals, our DFT code's and VASP's mean charges of an element differed by 0.01 e in the median, and by about 0.3 e at most, in perchlorates, where our DFT code's match a calculation with all the electrons."}, "notes": ["A Bader charge is not an oxidation state: in a salt it's usually smaller, and in an alloy it also counts how the atoms share the space.", "Our own script averages the atoms' charges, and gives any maximum of the density on a bond between two like atoms of a non-metal or metalloid to those atoms.", "The values leave out spin–orbit coupling.", "The remaining notes are on the crystal's structure and ground state.", "r²SCAN+rVV10 puts Cu's and Ag's filled d levels too high, so such a compound's gap is typically 0.6 to 1.1 eV too narrow, and can close.", "With spin–orbit coupling a gap in r²SCAN+rVV10 is usually too narrow, so it needn't be nearer the real one than the gap without."], "structure": {"cell": {"a": 6.338, "c": 12.03}, "sites": [["Ag", "2a", 0, 0, 0], ["Ag", "2c", 0, 0.5, 0.25], ["Ga", "2b", 0, 0, 0.5], ["Al", "2d", 0, 0.5, 0.75], ["Te", "8g", 0.2304, 0.25, 0.6254]], "relaxed_in": "r²SCAN+rVV10", "starting_structure": "a calculated one from the Open Quantum Materials Database"}, "values": {"mean_charges_e": {"Ag": 0.15, "Ga": 0.72, "Al": 1.99, "Te": -0.75}, "mean_basin_volumes_Å3": {"Ag": 25.0, "Ga": 18.0, "Al": 8.6, "Te": 41.3}}, "ground_state": {"method": "r²SCAN+rVV10", "program": "our DFT code", "energy_above_hull_meV_per_atom": 1, "magnetic_order": "none"}, "run_times": {"this_property": ["Our DFT code, r²SCAN+rVV10 single point with Bader charges (8 atoms, 144 k-points): 51 s on 4 vCPUs (Intel Xeon)."]}}